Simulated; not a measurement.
{"material": "Au(111) on Ga₂O₃(01−12) (corundum structure)", "family": "metal films on oxides and halides", "design": {"metal": "Au(111)", "substrate": "alpha-Ga2O3(01-12)"}, "interface": "Au(111) on Ga₂O₃(01−12) (corundum structure)", "metal_structure": "fcc", "model": "A clean film on a clean face, at 0 K. It is strained to a common cell with at least six of its atoms to a layer, and never to a smaller one or a multiple of that, even where the two lattices match, so it usually meets the face at many different sites. The work of adhesion is the work to part them, or twice the metal's surface energy if that is less. The contact angle follows from it by the Young–Dupré equation.", "method": "r²SCAN+rVV10 with PAW at 450 eV, in the DFT code. The learned potential PET-MAD searched for the face's reconstruction and the film's placing, and DFT relaxed the lowest that it found, with the ceramic's lower half held and the film's outer layers rigid. There is no dipole correction. Each material's crystal and surface energy, and an insulator's band edges, were calculated once beforehand, and aren't among this design's timed runs.", "check_against_measurements": {"summary": "The work of adhesion was compared with published wetting, mostly read at second hand (Harding 1970, Ogino 1973, Li 1992, Gladkikh 2015, and others). Nearly all is of liquid drops, whose works were divided by 0.78, the median ratio of the liquids' measured tensions to the calculated surface energies. On 46 pairs, changes were 0.73 J/m² off, against 0.84 for predicting none, but changes of substrate alone were no better than predicting none, and Fe, Co and Ni on silica came out about 1 J/m² too low. So the least change is supported only for a change of metal. A single contact angle, fitted to all pairs, does better, at 0.60. Pairs that reacted in the laboratory were left out, though some are allowed here, such as Ti on MgO. The angle was not scored, and the height and the barrier are unchecked. Three pairs that were found later, on Y₂O₃ and BaTiO₃, were missed by 0.4 to 0.6 J/m², and leave those figures nearly as they are. Only 16 of the listed crystals were compared, so the rest are unchecked, as are films of Sb, Bi and compounds.", "properties": {"work of adhesion": {"bar": "missed, with an error in a change of 0.73 J/m² where at most 0.45 was allowed, and 73% of signs right where 80% were needed", "least_change_taken_as_resolved": "0.8 J/m²"}}, "failed": {"a work of adhesion's change between two substrates": "an error in a change of 0.68 J/m², against a bar of 0.45 and 0.60 for predicting no change"}}, "known_limit": "The work to part is the strained film's, while the metal's surface energy is the unstrained one. The contact angle, the cap on the work of adhesion and any interface energy therefore mix the two, and may be biased where the strain changes the film's area by over 5%, as it does in this cell. The size of that bias wasn't calculated.", "work_of_adhesion_J_per_m2": 1.11, "work_to_part_J_per_m2": 1.11, "work_to_part_before_sides_relax_J_per_m2": 1.32, "work_to_part_by_PET_MAD_J_per_m2": 0.59, "contact_angle_degrees": 95, "metal_surface_energy_J_per_m2": 1.22, "ceramic_surface_energy_mean_of_both_faces_J_per_m2": 1.77, "first_layer_above_highest_ceramic_atom_angstrom": 2.22, "first_layer_to_nearest_ceramic_atom": {"Au–O": {"least_angstrom": 2.32, "mean_angstrom": 2.69}, "Au–Ga": {"least_angstrom": 2.61, "mean_angstrom": 2.94}}, "area_angstrom2": 79.3, "film_principal_strains": [0.0576, 0.0294], "angle_as_laid_between_film_shortest_in_plane_bond_and_face_shortest_repeat_degrees": 0.0, "k_mesh": [5, 2, 1], "electron_barrier_with_HSE06_edges_eV": 1.7, "ceramic_HSE06_gap_on_its_mesh_eV": 4.76, "barrier_range_over_the_middle_atoms_eV": 0.15, "barrier_definition": "The bulk's HSE06 conduction edge, lined up on the electrostatic potential at the slab's middle atoms, less the slab's r²SCAN+rVV10 Fermi level. The range is the span of those atoms' line-ups. That span is between single sites of a thin, relaxed slab, and isn't the mean's error. In 101 test designs the innermost atoms alone moved the mean by at most about 0.25 eV.", "bulk_HSE06_and_r2SCAN_edges_seconds_on_16_CPUs": 32, "structure_relaxed_by_PET_MAD": {"cell_angstrom": [[0.0, 5.311, 0.0], [-14.923, 0.0, 0.0], [0.0, 0.0, 29.598]], "elements": ["O", "O", "O", "O", "O", "O", "Ga", "Ga", "Ga", "Ga", "Ga", "Ga", "O", "O", "O", "O", "O", "O", "Ga", "Ga", "Ga", "Ga", "Ga", "Ga", "O", "O", "O", "O", "O", "O", "O", "O", "O", "O", "O", "O", "Ga", "Ga", "Ga", "Ga", "Ga", "Ga", "O", "O", "O", "O", "O", "O", "Ga", "Ga", "Ga", "Ga", "Ga", "Ga", "O", "O", "O", "O", "O", "O", "O", "O", "O", "O", "O", "O", "Ga", "Ga", "Ga", "Ga", "Ga", "Ga", "O", "O", "O", "O", "O", "O", "Ga", "Ga", "Ga", "Ga", "Ga", "Ga", "O", "O", "O", "O", "O", "O", "Au", "Au", "Au", "Au", "Au", "Au", "Au", "Au", "Au", "Au", "Au", "Au", "Au", "Au", "Au", "Au", "Au", "Au", "Au", "Au", "Au", "Au", "Au", "Au", "Au", "Au", "Au", "Au", "Au", "Au", "Au", "Au", "Au", "Au", "Au", "Au", "Au", "Au", "Au", "Au"], "positions_angstrom": [[-8.204, 4.218, 5.5], [-3.229, 4.218, 5.5], [-13.178, 4.218, 5.5], [-9.21, 1.563, 5.5], [-4.236, 1.563, 5.5], [-14.185, 1.563, 5.5], [-7.628, 0.678, 5.912], [-2.653, 0.678, 5.912], [-12.602, 0.678, 5.912], [-9.786, 3.334, 5.912], [-4.812, 3.334, 5.912], [-14.761, 3.334, 5.912], [-5.939, 4.802, 6.48], [-0.965, 4.802, 6.48], [-10.914, 4.802, 6.48], [-6.5, 2.147, 6.481], [-1.526, 2.147, 6.481], [-11.475, 2.147, 6.481], [-7.426, 3.638, 7.292], [-2.451, 3.638, 7.292], [-12.4, 3.638, 7.292], [-9.988, 0.983, 7.292], [-5.014, 0.983, 7.292], [-0.039, 0.983, 7.292], [-8.238, 0.244, 7.727], [-3.264, 0.244, 7.727], [-13.213, 0.244, 7.727], [-9.175, 2.899, 7.727], [-4.201, 2.899, 7.727], [-14.15, 2.899, 7.727], [-5.742, 1.14, 9.079], [-0.768, 1.14, 9.079], [-10.716, 1.14, 9.079], [-6.696, 3.795, 9.079], [-1.721, 3.795, 9.079], [-11.67, 3.795, 9.079], [-9.947, 3.031, 9.455], [-4.972, 3.031, 9.455], [-14.921, 3.031, 9.455], [-7.466, 0.375, 9.455], [-2.491, 0.375, 9.455], [-12.44, 0.375, 9.455], [-8.438, 1.841, 10.206], [-3.464, 1.841, 10.206], [-13.413, 1.841, 10.206], [-8.972, 4.496, 10.206], [-3.998, 4.496, 10.206], [-13.947, 4.496, 10.206], [-9.943, 0.655, 10.963], [-4.983, 0.65, 10.953], [-14.924, 0.652, 10.939], [-7.47, 3.31, 10.964], [-2.49, 3.307, 10.94], [-12.43, 3.305, 10.953], [-5.744, 2.54, 11.332], [-0.762, 2.543, 11.322], [-10.707, 2.542, 11.341], [-6.705, 5.197, 11.341], [-1.726, 5.198, 11.322], [-11.668, 5.194, 11.331], [-8.206, 3.44, 12.744], [-3.254, 3.443, 12.698], [-13.172, 3.441, 12.729], [-9.206, 0.784, 12.742], [-4.242, 0.786, 12.729], [-14.159, 0.786, 12.696], [-7.46, 0.041, 13.106], [-2.511, 0.05, 13.062], [-12.426, 0.026, 13.089], [-9.954, 2.699, 13.107], [-4.991, 2.683, 13.091], [0.017, 2.706, 13.064], [-5.944, 4.147, 13.931], [-0.974, 4.145, 13.881], [-10.951, 4.146, 13.936], [-6.466, 1.489, 13.938], [-1.518, 1.489, 13.88], [-11.473, 1.49, 13.931], [-7.501, 2.995, 14.619], [-2.534, 3.009, 14.506], [-12.531, 2.983, 14.629], [-9.916, 0.341, 14.611], [-4.887, 0.328, 14.63], [-14.879, 0.353, 14.503], [-8.238, 4.803, 14.932], [-3.185, 4.798, 14.913], [-13.255, 4.795, 14.93], [-9.182, 2.148, 14.93], [-4.16, 2.141, 14.926], [-14.232, 2.141, 14.911], [-15.496, 7.766, 17.098], [-13.913, 5.15, 17.21], [-18.469, 7.8, 17.212], [-16.889, 5.105, 17.1], [-21.455, 7.925, 17.145], [-20.055, 5.23, 17.221], [-24.412, 7.909, 17.2], [-22.88, 5.258, 17.2], [-27.233, 7.891, 17.222], [-25.835, 5.268, 17.146], [-15.451, 4.264, 19.402], [-13.95, 6.934, 19.429], [-18.426, 4.274, 19.433], [-16.926, 6.916, 19.404], [-21.429, 4.271, 19.499], [-19.925, 6.946, 19.488], [-24.398, 4.268, 19.459], [-22.9, 6.924, 19.46], [-27.376, 4.293, 19.487], [-25.87, 6.925, 19.499], [-15.443, 6.016, 21.731], [-13.951, 3.361, 21.731], [-18.428, 6.016, 21.731], [-16.936, 3.361, 21.731], [-21.413, 6.016, 21.731], [-19.92, 3.361, 21.731], [-24.398, 6.016, 21.731], [-22.905, 3.361, 21.731], [-27.382, 6.016, 21.731], [-25.89, 3.361, 21.731], [-15.443, 7.787, 24.098], [-13.951, 5.131, 24.098], [-18.428, 7.787, 24.098], [-16.936, 5.131, 24.098], [-21.413, 7.787, 24.098], [-19.92, 5.131, 24.098], [-24.398, 7.787, 24.098], [-22.905, 5.131, 24.098], [-27.382, 7.787, 24.098], [-25.89, 5.131, 24.098]]}, "structure_relaxed_by_DFT": {"cell_angstrom": [[0.0, 5.311, 0.0], [-14.923, 0.0, 0.0], [0.0, 0.0, 29.598]], "elements": ["O", "O", "O", "O", "O", "O", "Ga", "Ga", "Ga", "Ga", "Ga", "Ga", "O", "O", "O", "O", "O", "O", "Ga", "Ga", "Ga", "Ga", "Ga", "Ga", "O", "O", "O", "O", "O", "O", "O", "O", "O", "O", "O", "O", "Ga", "Ga", "Ga", "Ga", "Ga", "Ga", "O", "O", "O", "O", "O", "O", "Ga", "Ga", "Ga", "Ga", "Ga", "Ga", "O", "O", "O", "O", "O", "O", "O", "O", "O", "O", "O", "O", "Ga", "Ga", "Ga", "Ga", "Ga", "Ga", "O", "O", "O", "O", "O", "O", "Ga", "Ga", "Ga", "Ga", "Ga", "Ga", "O", "O", "O", "O", "O", "O", "Au", "Au", "Au", "Au", "Au", "Au", "Au", "Au", "Au", "Au", "Au", "Au", "Au", "Au", "Au", "Au", "Au", "Au", "Au", "Au", "Au", "Au", "Au", "Au", "Au", "Au", "Au", "Au", "Au", "Au", "Au", "Au", "Au", "Au", "Au", "Au", "Au", "Au", "Au", "Au"], "positions_angstrom": [[-8.204, 4.218, 5.5], [-3.229, 4.218, 5.5], [-13.178, 4.218, 5.5], [-9.21, 1.563, 5.5], [-4.236, 1.563, 5.5], [-14.185, 1.563, 5.5], [-7.628, 0.678, 5.912], [-2.653, 0.678, 5.912], [-12.602, 0.678, 5.912], [-9.786, 3.334, 5.912], [-4.812, 3.334, 5.912], [-14.761, 3.334, 5.912], [-5.939, 4.802, 6.48], [-0.965, 4.802, 6.48], [-10.914, 4.802, 6.48], [-6.5, 2.147, 6.481], [-1.526, 2.147, 6.481], [-11.475, 2.147, 6.481], [-7.426, 3.638, 7.292], [-2.451, 3.638, 7.292], [-12.4, 3.638, 7.292], [-9.988, 0.983, 7.292], [-5.014, 0.983, 7.292], [-0.039, 0.983, 7.292], [-8.238, 0.244, 7.727], [-3.264, 0.244, 7.727], [-13.213, 0.244, 7.727], [-9.175, 2.899, 7.727], [-4.201, 2.899, 7.727], [-14.15, 2.899, 7.727], [-5.742, 1.14, 9.079], [-0.768, 1.14, 9.079], [-10.716, 1.14, 9.079], [-6.696, 3.795, 9.079], [-1.721, 3.795, 9.079], [-11.67, 3.795, 9.079], [-9.947, 3.031, 9.455], [-4.972, 3.031, 9.455], [-14.921, 3.031, 9.455], [-7.466, 0.375, 9.455], [-2.491, 0.375, 9.455], [-12.44, 0.375, 9.455], [-8.438, 1.841, 10.206], [-3.464, 1.841, 10.206], [-13.413, 1.841, 10.206], [-8.972, 4.496, 10.206], [-3.998, 4.496, 10.206], [-13.947, 4.496, 10.206], [-9.944, 0.653, 10.964], [-4.982, 0.65, 10.956], [-14.923, 0.652, 10.942], [-7.468, 3.308, 10.965], [-2.489, 3.307, 10.943], [-12.43, 3.305, 10.956], [-5.739, 2.543, 11.317], [-0.761, 2.548, 11.307], [-10.706, 2.545, 11.323], [-6.705, 5.2, 11.324], [-1.728, 5.203, 11.307], [-11.673, 5.198, 11.316], [-8.207, 3.439, 12.719], [-3.25, 3.447, 12.683], [-13.176, 3.443, 12.709], [-9.205, 0.784, 12.718], [-4.236, 0.787, 12.71], [-14.163, 0.791, 12.682], [-7.46, 0.045, 13.099], [-2.505, 0.055, 13.06], [-12.428, 0.037, 13.085], [-9.952, 2.701, 13.098], [-4.985, 2.692, 13.087], [0.016, 2.711, 13.059], [-5.941, 4.157, 13.904], [-0.974, 4.16, 13.854], [-10.949, 4.154, 13.907], [-6.464, 1.498, 13.908], [-1.514, 1.504, 13.854], [-11.472, 1.503, 13.902], [-7.499, 3.003, 14.598], [-2.529, 3.02, 14.499], [-12.523, 3.001, 14.606], [-9.915, 0.348, 14.596], [-4.891, 0.344, 14.608], [-14.881, 0.365, 14.498], [-8.238, 4.81, 14.889], [-3.188, 4.815, 14.887], [-13.254, 4.809, 14.89], [-9.178, 2.154, 14.889], [-4.156, 2.153, 14.891], [-14.225, 2.16, 14.886], [-15.547, 7.813, 17.002], [-13.906, 5.144, 17.175], [-18.478, 7.802, 17.176], [-16.831, 5.157, 17.006], [-21.437, 7.905, 17.074], [-20.06, 5.212, 17.164], [-24.425, 7.902, 17.148], [-22.871, 5.245, 17.152], [-27.235, 7.868, 17.166], [-25.858, 5.251, 17.07], [-15.458, 4.262, 19.32], [-13.951, 6.966, 19.318], [-18.425, 4.308, 19.319], [-16.919, 6.917, 19.319], [-21.429, 4.243, 19.408], [-19.924, 6.936, 19.397], [-24.394, 4.278, 19.356], [-22.906, 6.934, 19.357], [-27.376, 4.284, 19.395], [-25.869, 6.898, 19.406], [-15.442, 6.015, 21.595], [-13.95, 3.36, 21.595], [-18.427, 6.015, 21.595], [-16.934, 3.36, 21.595], [-21.412, 6.015, 21.595], [-19.919, 3.36, 21.595], [-24.396, 6.015, 21.595], [-22.904, 3.36, 21.595], [-27.381, 6.015, 21.595], [-25.888, 3.36, 21.595], [-15.442, 7.785, 23.962], [-13.95, 5.13, 23.962], [-18.427, 7.785, 23.962], [-16.934, 5.13, 23.962], [-21.412, 7.785, 23.962], [-19.919, 5.13, 23.962], [-24.396, 7.785, 23.962], [-22.904, 5.13, 23.962], [-27.381, 7.785, 23.962], [-25.888, 5.13, 23.962]]}, "run_times": ["search of a film's placings with PET-MAD (130 atoms): 38 s on 16 vCPUs (AMD EPYC).", "r²SCAN+rVV10 relaxation of a slab, 5 runs (40 to 130 atoms): 41 to 702 s each on 16 vCPUs (AMD EPYC, Intel Xeon).", "r²SCAN+rVV10 levels of a slab (130 atoms): 120 s on 16 vCPUs (AMD EPYC)."]}